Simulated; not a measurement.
{"formula": "TaV5Cr6", "space_group": "Cmmm", "property": "plasma frequency and Fermi velocity", "method": {"name": "r²SCAN", "program": "The DFT code and BoltzTraP2 26.3.1", "known_error": "In our tests on 28 metals, its plasma frequencies missed the measured ones by 13% in the median and were mostly too high, most of all in the magnets Fe and FeSn, at 1.7 and 2.6 times the measured."}, "notes": ["BoltzTraP2 interpolated the bands from 4048 irreducible k-points. The sums over the Fermi surface are at 300 K, without spin–orbit coupling. The plasma frequency is Drude's, unscreened. All electrons are taken to have one mean free path λ, which isn't calculated. Correlations that make electrons heavier are left out.", "These are the figures of the magnetic order that is given, and can change much with that order.", "The remaining notes are on the crystal's structure and ground state.", "r²SCAN puts the magnetic metals Cr, Fe and Co too low in energy beside many of their compounds, so one that has been made can seem unstable, most of all where that element is among its competing phases.", "r²SCAN can give a metal moments that are too large, or that the real one lacks, and can choose the wrong order."], "values": {"plasma_frequency_eV": 5.03, "rms_fermi_velocity_1e5_m_per_s": 3.74, "resistivity_times_mean_free_path_1e-16_ohm_m2": 8.23, "lowest_plasma_frequency_eV": 4.73, "highest_plasma_frequency_eV": 5.57, "resistivity_times_mean_free_path_along_best_axis_1e-16_ohm_m2": 6.55, "resistivity_times_mean_free_path_along_worst_axis_1e-16_ohm_m2": 9.66, "spin_polarisation_of_current_percent": -15}, "structure": {"cell": {"a": 4.216, "b": 12.633, "c": 5.967}, "sites": [["Ta", "2a", 0, 0, 0], ["V", "2d", 0, 0, 0.5], ["V", "4i", 0, 0.333, 0], ["V", "4j", 0, 0.3333, 0.5], ["Cr", "4l", 0, 0.5, 0.2582], ["Cr", "8n", 0, 0.17, 0.2545]], "relaxed_in": "r²SCAN", "starting_structure": "a calculated one from the Alexandria database"}, "ground_state": {"method": "r²SCAN", "program": "dft", "energy_above_hull_meV_per_atom": 87, "magnetic_order": "ferrimagnetic"}, "notes_on_the_results": {"notes": ["The plasma frequency is 5.57 eV along c, 4.74 along a and 4.73 along b, with a root mean square of 5.03.", "The resistivity times λ is 6.55 × 10⁻¹⁶ Ω m² along c, 9.24 along a and 9.66 along b, with a harmonic mean of 8.23.", "The mean plasma frequency is 3.27 eV for the majority spin and 3.82 eV for the minority spin, which add in squares. In these sums the two spins have 0.13 and 0.79 states per eV and atom, with root-mean-square velocities of 6.52 and 3.06 × 10⁵ m/s. With one relaxation time, the current's spin polarisation is 15%, in favour of the minority spin."]}, "run_times": {"this_property": ["r²SCAN single point with band energies, 19 runs (12 atoms, 540 k-points, spin-polarised): from 15 s (bands at 99 k-points) to 83 s (bands at 320 k-points) on 16 vCPUs, summing to 14 min.", "BoltzTraP2, band interpolation and Boltzmann transport, 4 runs (12 atoms): from 7 s (21 bands, 99 irreducible k-points) to 23 s (22 bands, 1,530 irreducible k-points) on 4 vCPUs (AMD EPYC), summing to 47 s.", "BoltzTraP2, band interpolation and Boltzmann transport (12 atoms, 22 bands, 4,048 irreducible k-points): 61 s on 32 vCPUs (Intel Xeon).", "Together these used 4.2 vCPU-hours."]}}